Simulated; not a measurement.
{"formula": "Zn2SnO4", "space_group": "P4_122", "property": "core-level binding energy in X-ray photoemission", "of": {"line": "O 1s"}, "method": {"name": "HSE06 without the valence electrons' spin–orbit coupling, with a core electron taken out of one atom in a supercell of 56 atoms, and the valence electrons relaxed (ΔSCF)", "program": "dft", "known_error": "In our tests without moments, this calculation in HSE06 missed 25 measured lines of B to Ti by 0.45 eV on average, mostly on the low side."}, "notes": ["The hole leaves the supercell charged. The DFT code adds 0.58 eV for its periodic images, with the electrons' permittivity of 4.1 that it gives in r²SCAN.", "Counted from the valence band's top, an energy tells as much of that top as of the atom's charge, and a spectrum that is counted from the Fermi level would lie higher.", "The sites of O are numbered as the structure lists them, and a value without a site is the mean over its atoms.", "The energies are the calculation's own, with no measured line to set their scale. In the supercell, the DFT code's search for a lower state of the electrons was off. Satellites, vibrations and surfaces are left out.", "The remaining notes are on the crystal's structure and ground state.", "The gap of an oxide of Zn, Cd, In or tetravalent Sn in r²SCAN is often half the real one."], "structure": {"cell": {"a": 6.133, "c": 8.615}, "sites": [["Zn", "4a", 0, 0.2249, 0], ["Zn", "4c", 0.2538, 0.2538, 0.375], ["Sn", "4b", 0.5, 0.234, 0], ["O", "8d", 0.0102, 0.2554, 0.7561], ["O", "8d", 0.2574, 0.4776, 0.9901]], "relaxed_in": "r²SCAN", "starting_structure": "a calculated one from the Alexandria database"}, "values": {"binding_energy_from_the_valence_band_top_eV": 526.92, "binding_energy_from_the_valence_band_top_by_site_eV": {"O1": 526.78, "O2": 527.06}, "counted_from": "the valence band's top"}, "ground_state": {"method": "r²SCAN", "program": "dft", "energy_above_hull_meV_per_atom": 8, "magnetic_order": "none"}, "notes_on_the_results": {"notes": ["The same calculation in plain r²SCAN gives a mean of 528.55 eV. Part of that difference is the core's own, and alike in all of the element's crystals."]}, "run_times": {"this_property": ["HSE06 single point (28 atoms, 18 k-points): 27 s on 16 vCPUs (AMD EPYC).", "r²SCAN DFPT permittivity and Born charges with their ground state (28 atoms, 64 k-points, 64-point k-mesh for the density and further k-points of its own for the field's response): 70 s on 16 vCPUs (AMD EPYC).", "pydefect, image-charge correction: 3 s on 4 vCPUs (AMD EPYC).", "HSE06 ΔSCF core-level binding energy from a ground state and a spin-polarised core-hole run, 2 runs (56 atoms, 9 k-points): 27 to 29 min each on 16 vCPUs (AMD EPYC).", "r²SCAN single point (28 atoms, 18 k-points): 10 s on 4 vCPUs (AMD EPYC).", "r²SCAN ΔSCF core-level binding energy from a ground state and a spin-polarised core-hole run, 2 runs (56 atoms, 9 k-points): 64 to 66 s each on 16 vCPUs (AMD EPYC).", "Together these used 16 vCPU-hours."]}}